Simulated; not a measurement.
{"film": "amorphous In–Ga–Zn oxide (In:Ga:Zn = 5:1:3)", "defect": "one H in an oxygen vacancy", "series": "Single H atoms in oxygen vacancies in amorphous In–Ga–Zn oxide (In:Ga:Zn = 5:1:3), from site to site", "method": "Plane-wave PAW DFT in our DFT code, at the one k-point (¼, ¼, ¼) and at the film's own fixed lattice. r²SCAN found the structures, with the middle of a smooth cutoff at 330 eV in the searches and then at 540 eV. HSE06, DD-PBE0 and HISS are single points at those structures, at 510 eV. DD-PBE0 has 1/ε∞ = 0.255 of exact exchange, by the film's calculated ε∞, and HISS is a double range-separated hybrid. An even number of electrons was relaxed without spin, and then tested for a lower magnetic state in r²SCAN, but in the hybrids only at saddles with a narrow gap. \"HSE06, relaxed\" is no single point, but has each structure converged again in HSE06. At each charge DFT relaxed starting structures about the site, and for a full shell that stayed there a learned potential proposed more. The lowest form at the site was taken, which needn't be the lowest in the cell. Where hops were searched, it then settled, step by step, into any lower minimum that it reaches with its electrons kept, either over less than 0.2 eV or, if that minimum is no hop away, by a way no higher than its lowest hop. Values are for the settled form unless they say otherwise. Only forms with the H on metal were searched, and a hydroxyl beside trapped electrons may lie lower. Further electrons count as the defect's if a metal within 4.2 Å of the H has a good share of them, so their trap may be a new bond beside it. Some starts at −1 moved metals or an O by 1 to 3 Å to make room for one, and how fast such a form arises is unknown. The learned potential followed up only the first round of those starts, and only where that gave a new or lower form. A formation energy has the Fermi level at the conduction edge, counts O from ½O₂ and H from ½H₂ at rest, and has Kumagai and Oba's correction for a charge's images. A level (q/q′) is the Fermi level at which those charges tie. Levels are counted from the same method's conduction edge in the perfect cell, with its atoms at rest, so a negative one is in the gap and a positive one in the band. That edge is at Γ, from a 2×2×2 mesh. Electrons that spread over more than a quarter of the atoms are the band's, and give no value. Atoms' shares and charges, lengths and harmonic wavenumbers are r²SCAN's. A free energy adds the ideal gas and three modes for each atom that comes or goes, and no other change in the film's vibrations or edges. To see whether the glass itself had relaxed, each full shell's form was undone, with any missing O put back in the best of up to 25 holes. A form one hop away wasn't, and may include such a gain. It's the end of one of the lowest few hops, and others may end lower. In, Ga and Zn count as bonded to O within 2.65, 2.35 and 2.5 Å, and to H within 2.45, 2.2 and 2.25. A bond to O is broken or made if it passes that by 0.15 Å on both sides. Coordinates are in Å from the O, the vacant site, the H or the middle of two H.", "film's_making": "The film is modelled by 6 cubic, periodic and stoichiometric cells of 168 atoms, with no surface and no hydrogen of their own. A learned potential cooled each from a melt, at 10 K/ps from 1,900 to 700 K, at no pressure. 2 more of this film's cells were dropped for beginning to crystallise. r²SCAN relaxed the cells to zero pressure, though a cube keeps a shear stress of about 1 GPa, and aged them: it put a vacancy (neutral, and +2) or a proton at each O, or a hydride beside each metal atom, relaxed, undid that and relaxed again, and kept any form that was over 0.04 eV lower with no O–O or metal–metal bond. A wider search can still find lower ones. A sputtered or ALD film isn't made so, and its structure may differ.", "known_errors": "At 34 sites r²SCAN's search was repeated with twice the effort and another seed. Of their 60 forms, 49 kept their energy within 0.05 eV. Seven came out lower, by up to 0.4 eV (about 30% of r²SCAN's gap), and four higher, by up to 0.75. Forms in five compositions were relaxed again in cells eight times as large, in r²SCAN at the lower cutoff and with no new search. Some bare vacancies then gave their electrons to the band, and fell by 0.4 to 1.5 eV (30% of r²SCAN's gap or more), so the small cell can hold forms that a film wouldn't. They were all three neutral ones whose filled level lay within 0.3 eV of the conduction edge, three of 13 from there to 0.7, and seven of nine at +1 within 0.6, but none of 13 deeper forms. With electrons kept at the defect, 39 levels moved by 0.05 eV (root mean square; 4% of that gap), and 81 formation energies by 0.06, but 20 others, in which more than five atoms move over 0.5 Å, by 0.18 (15%). At the same structures, 16 r²SCAN levels differed in VASP by 0.04 eV, and 40 formation energies by 0.07 (root mean squares; 3 and 5% of the gap). From each method's conduction edge, 29 levels lay on average 0.57 eV higher in r²SCAN than in the RPA with G₀W₀'s edge, and 0.40 higher in HSE06 (19 and 14% of G₀W₀'s gap). DD-PBE0's and HISS's differed from the RPA's by 2 and 5% of it (root mean squares), though their gaps are 17% wider. Those tests were made before starts that rearrange the film were added at −1. With about twice the starts, that form's energy then stayed within 0.05 eV at 11 of 16 sites, fell at two, by up to 0.7 eV (about half of r²SCAN's gap), and rose at three, by up to 0.5. In cells eight times as large, 20 forms with two electrons trapped beside one H were relaxed again too. Five of the nine whose filled level lay over r²SCAN's conduction edge or within 0.3 eV of it gave them to the band, but none of 11 deeper ones. With their electrons kept, their levels moved by 0.05 eV (root mean square; 3% of r²SCAN's gap). ", "lab_check": "We found no measured thermodynamic level or formation energy of this defect in an amorphous film, so those and their trends with composition are unchecked. In crystalline ZnO, r²SCAN makes H on an O site a shallow donor, as is observed. Five of hydrogen's harmonic wavenumbers in crystalline ZnO and In₂O₃ were 5.3% from measured ones in r²SCAN (root mean square, with the stretches' anharmonicity taken out), which just misses our bar of 5%. This defect's two were 8% low and 5% high. HSE06's gap of amorphous InGaZnO₄ is 21% under measured ones, and DD-PBE0's and HISS's are 8 to 9% over.", "cell": {"atoms": "In40 Ga8 Zn24 O96", "side_Å": 12.89, "film's_density_g/cm³": 6.31}, "site": "cell 6, site 122 (In2Zn2), an O that was chosen at random, apart from its cell's others", "that_O_in_the_perfect_film": {"its_metals_(and_how_many_O_each_has)": "Zn at 1.90 Å (4 O), Zn at 2.10 Å (4 O), In at 2.11 Å (6 O), In at 2.15 Å (6 O)", "Bader_charge_e": -1.28, "electron's_potential_energy_over_the_mean_at_O_eV": -0.27, "atoms_within_3.5_Å_xyz": "O 0.00 0.00 0.00; Zn 1.34 -0.65 1.19; Zn -1.48 0.87 1.20; In 0.67 1.09 -1.67; In -1.27 -1.44 -0.96; O -1.09 2.32 -1.05; O -2.82 -0.10 -0.03; O -1.45 0.08 -2.56; O -0.90 -2.79 0.67; O 1.74 0.95 2.33; O 3.00 -0.70 0.13; O 0.49 -2.55 -1.78; O -1.51 -0.20 2.84; O 2.34 2.13 -0.78; O 1.23 -1.85 2.65; Zn 3.12 1.26 0.88"}, "cell's_gap_eV": {"r²SCAN": 1.07, "HSE06": 2.14, "DD-PBE0": 2.88, "HISS": 3.07, "HSE06, relaxed": 2.16}, "calculated_static_permittivity_in_the_correction": 14.3, "charges": [{"charge": "+1", "starting_structures": "26", "hydrogen_is": "H on metal", "hydrogen": [{"nearest_O_Å": 2.756, "its_metals": "Zn at 1.66 Å (3 O), In at 2.03 Å (5 O), In at 2.20 Å (5 O)", "Bader_charge_e": -0.48}], "from_the_chosen_site_Å": 0.35, "film's_change": {"furthest_move": "Zn by 0.76 Å", "move_over_0.5_Å": "1 Zn and 1 O", "bonds_made": "1 Zn–O"}, "atoms_within_3.5_Å_xyz": "H 0.00 0.00 0.00; Zn 0.98 -0.44 1.26; In 0.44 1.20 -1.57; In -1.57 -1.32 -0.80; O -1.49 0.22 -2.30; O 2.72 -0.56 0.31; O -1.26 2.43 -0.83; O 0.22 -2.39 -1.61; O -1.17 -2.58 0.83; O 1.40 1.09 2.43; O -3.03 0.09 0.17; O 2.07 2.25 -0.64; Zn -2.40 1.27 1.71; O 2.15 0.10 -2.47; In 2.39 -1.92 -1.26; O 0.91 -1.66 2.72; Zn 2.84 1.40 1.03; O -1.72 0.02 3.01", "H's_wavenumbers_cm⁻¹": [1489, 894, 621], "formation_energy_eV": {"r²SCAN": 2.76, "HSE06": 2.73, "DD-PBE0": 3.06, "HISS": 3.33, "HSE06, relaxed": 2.76}, "of_which_the_images'_correction_in_r²SCAN_eV": 0.08, "a_lower_form_one_hop_away": {"hop": "from H on metal to a hydroxyl", "barrier_in_r²SCAN_eV": 1.41, "formation_energy_eV": {"r²SCAN": 2.53, "HSE06": 2.44, "DD-PBE0": 2.78, "HISS": 3.26, "HSE06, relaxed": 2.47}}, "to_add_for_a_free_energy_eV": {"for its H, against 0.05 bar of H₂": {"100 °C": 0.3}, "note": "Those two gases can't be in equilibrium together. In H₂, water sets a far lower potential for O, which wasn't calculated."}}, {"charge": "0", "starting_structures": "6, of which 5 gave electrons to the conduction band", "hydrogen_is": "H on metal", "hydrogen": [{"nearest_O_Å": 2.763, "its_metals": "Zn at 1.68 Å (3 O), In at 2.04 Å (4 O), In at 2.20 Å (5 O)", "Bader_charge_e": -0.47}], "trapped_electrons": {"of_the_highest_filled_level": "In with 4 O has 18% (and gains 0.43 e), In with 4 O has 13% (and gains 0.25 e)", "closest_of_those_metals": "In–In at 3.50 Å, against 3.88 in the perfect film"}, "from_the_chosen_site_Å": 0.24, "film's_change": {"furthest_move": "O by 2.66 Å", "move_over_0.5_Å": "5 O, 2 In and 1 Zn", "bonds_broken": "6 In–O", "bonds_made": "5 In–O and 1 Zn–O"}, "trapped_electrons'_Kohn–Sham_level_eV": {"r²SCAN": -0.11, "HSE06": -0.59, "DD-PBE0": -1.28, "HISS": -1.14, "HSE06, relaxed": -0.54}, "formation_energy_eV": {"r²SCAN": 6.25, "HSE06": 6.11, "DD-PBE0": 6.14, "HISS": 6.51, "HSE06, relaxed": 6.1}}, {"charge": "−1", "starting_structures": "104, of which 89 gave electrons to the conduction band, 1 went to another place or bonding and 1 trapped their charge elsewhere in the film", "hydrogen_is": "H on metal", "hydrogen": [{"nearest_O_Å": 2.571, "its_metals": "Zn at 1.67 Å (3 O), Zn at 1.73 Å (4 O)", "Bader_charge_e": -0.46}], "trapped_electrons": {"of_the_highest_filled_level": "In with 4 O has 19% (and gains 0.71 e), In with 5 O has 10% (and gains 0.36 e)", "closest_of_those_metals": "In–In at 2.86 Å, against 3.28 in the perfect film"}, "from_the_chosen_site_Å": 1.13, "film's_change": {"furthest_move": "O by 1.46 Å", "move_over_0.5_Å": "6 O and 4 Zn", "bonds_broken": "6 In–O and 2 Zn–O", "bonds_made": "3 In–O and 5 Zn–O"}, "atoms_within_3.5_Å_xyz": "H 0.00 0.00 0.00; Zn 1.54 -0.66 0.08; Zn -1.53 0.65 0.45; O -1.41 -0.49 2.09; O 2.21 0.83 1.26; In -0.63 -1.61 -2.10; O -2.44 -0.56 -1.32; O -0.72 1.89 -1.98; In -0.48 -2.27 1.67; O -0.95 2.54 1.11; O 1.60 -1.99 1.51; O -0.56 -2.91 -0.35; In 1.19 0.51 -2.70; In 1.15 2.59 1.50", "H's_wavenumbers_cm⁻¹": [1530, 805, 574], "trapped_electrons'_Kohn–Sham_level_eV": {"r²SCAN": 0.17, "HSE06": -0.38, "DD-PBE0": -1.06, "HISS": -0.89, "HSE06, relaxed": -0.57}, "formation_energy_eV": {"r²SCAN": 4.84, "HSE06": 4.45, "DD-PBE0": 4.15, "HISS": 4.54, "HSE06, relaxed": 4.35}, "of_which_the_images'_correction_in_r²SCAN_eV": 0.09, "to_add_for_a_free_energy_eV": {"note": "Those two gases can't be in equilibrium together. In H₂, water sets a far lower potential for O, which wasn't calculated."}}], "level_(+1/−1)_from_the_conduction_edge_eV": {"r²SCAN": 1.04, "HSE06": 0.86, "DD-PBE0": 0.54, "HISS": 0.6, "HSE06, relaxed": 0.8}, "that_level_with_the_lower_forms_one_hop_away_eV": {"r²SCAN": 1.15, "HSE06": 1.0, "DD-PBE0": 0.68, "HISS": 0.64, "HSE06, relaxed": 0.94}, "stable_charge_at_the_conduction_edge,_before_any_hop": {"r²SCAN": "+1", "HSE06": "+1", "DD-PBE0": "+1", "HISS": "+1", "HSE06, relaxed": "+1"}, "those_methods_agree_on_it": true, "formation_energy_of_this_site's_vacancy_with_no_H,_before_any_settling_elsewhere,_by_charge_eV": {"+2": {"r²SCAN": 3.16, "HSE06": 3.22, "DD-PBE0": 3.88, "HISS": 4.25, "HSE06, relaxed": 3.28}, "0": {"r²SCAN": 3.38, "HSE06": 3.13, "DD-PBE0": 3.16, "HISS": 3.59}}, "energy_of_filling_it_from_H₂,_for_each_H,_with_electrons_at_the_conduction_edge_eV": {"from charge 0 to +1": {"r²SCAN": -0.62, "HSE06": -0.4, "DD-PBE0": -0.09, "HISS": -0.26}, "from charge +2 to +1": {"r²SCAN": -0.39, "HSE06": -0.48, "DD-PBE0": -0.81, "HISS": -0.92, "HSE06, relaxed": -0.52}}, "notes": ["At charge 0, in r²SCAN, HSE06 and relaxed HSE06, the highest filled level lies over the conduction edge or within 0.6 eV of it, so in a larger cell the band may take its electrons.", "At charge 0, the form given is a separate and much higher structure, and not the lowest charge's form with one electron fewer, so no level is taken from it.", "At charge −1, in r²SCAN, the highest filled level lies over the conduction edge or within 0.3 eV of it, so in a larger cell the band may take its electrons.", "At charge −1, the film doesn't go back once the defect is undone, but in r²SCAN stays 0.10 eV over where it began."], "note_on_the_runs": "A run of rough relaxations has up to four, with the time of all and the steps of the longest.", "run_times": ["rough r²SCAN relaxations of a search, in our DFT code, 20 runs (168 atoms): 52 to 906 s each on 8 vCPUs (AMD EPYC, Intel Xeon).", "relaxations with a learned potential, and not DFT (168 atoms): 8 s on one shared H100.", "rough r²SCAN relaxations of a search, in our DFT code, 44 runs (168 atoms): 130 to 2,502 s each on 4 vCPUs (AMD EPYC, AMD EPYC 9755, Intel Xeon).", "r²SCAN relaxation and single point, in our DFT code, 6 runs (168 atoms): 239 to 512 s each on 8 vCPUs (AMD EPYC, AMD EPYC 9755).", "single points in HSE06, DD-PBE0, HISS, with the search for lower states, in our DFT code, 2 runs (168 atoms): 54 to 61 s each on one H200.", "HSE06 relaxation and single point, in our DFT code, 2 runs (168 atoms): 23 to 28 s each on one H200.", "r²SCAN force constants by finite differences, in our DFT code, 3 runs (168 atoms): 279 to 334 s each on 8 vCPUs (AMD EPYC, AMD EPYC 9755).", "single points in HSE06, DD-PBE0, HISS, with the search for lower states, in our DFT code, 2 runs (168 atoms): 64 to 142 s each on one H100.", "HSE06 relaxation and single point, in our DFT code, 2 runs (168 atoms): 26 to 61 s each on one H100.", "the molecule O₂ in each method, in our DFT code (2 atoms): 43 s on one H200.", "the molecule H₂ in each method, in our DFT code (2 atoms): 44 s on one H200.", "single points in r²SCAN, HSE06, DD-PBE0, HISS, with the search for lower states, in our DFT code (168 atoms): 125 s on one H200.", "single points in HSE06, with the search for lower states, in our DFT code (168 atoms): 42 s on one H200."]}